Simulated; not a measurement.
{"formula": "Mn2FeMoO6", "space_group": "P1", "property": "a calculation that gave no result", "of": {"calculation": "magnetocrystalline anisotropy", "settings": {"functional": "r2SCAN", "self-consistent": false}}, "method": {"name": "magnetocrystalline anisotropy, for the crystal as relaxed in r²SCAN+U (U = 1.7 eV on Mn, 2.5 eV on Fe and 2.7 eV on Mo)", "program": "dft"}, "notes": ["The remaining notes are on the crystal's structure and ground state.", "The gap in r²SCAN+U may be too narrow, but a U on Mo or W can also open a gap in a crystal that is really a metal.", "r²SCAN+U can choose the wrong magnetic order, or give one to a crystal that really has none.", "With a U, an order of the d orbitals can distort a crystal far more than it really does."], "caution": "The crystal's structure or ground state is in some doubt; see the notes after the results.", "structure": {"cell": {"a": 5.227, "b": 5.237, "c": 5.523, "alpha": 90.73, "beta": 118.04, "gamma": 119.35}, "sites": [["Mn", "1a", 0, 0, 0], ["Mn", "1a", 0.001, 0.4873, 0.5046], ["Fe", "1a", 0.4539, 0.2217, 0.6693], ["Mo", "1a", 0.4357, 0.7104, 0.1523], ["O", "1a", 0.2652, 0.3296, 0.8562], ["O", "1a", 0.2647, 0.428, 0.3501], ["O", "1a", 0.5112, 0.071, 0.3602], ["O", "1a", 0.5166, 0.9304, 0.8625], ["O", "1a", 0.8862, 0.8158, 0.3556], ["O", "1a", 0.9314, 0.5858, 0.8676]], "relaxed_in": "r²SCAN+U (U = 1.7 eV on Mn, 2.5 eV on Fe and 2.7 eV on Mo)", "starting_structure": "a calculated one from the Open Quantum Materials Database"}, "ground_state": {"method": "r²SCAN+U", "program": "dft", "energy_above_hull_meV_per_atom": 68, "magnetic_order": "ferrimagnetic"}, "notes_on_the_results": {"notes": ["The anisotropy is not settled, since the spins' response to spin–orbit coupling comes out unstable. An unstable response may be the method's fault, or the calculated collinear order may be no minimum.", "The remaining notes are on the crystal's structure and ground state.", "The crystal's relaxation began in space group R3 with 10 atoms in the primitive cell, and didn't keep that symmetry."]}, "run_times": {"this_calculation": ["r²SCAN single point with force-theorem magnetic anisotropy, stopped by an error, 3 runs (10 atoms, 5×5×5 k-mesh, spin-polarised): 37 to 59 s each on 16 vCPUs (AMD EPYC), summing to 2.3 min."]}}